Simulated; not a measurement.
{"material": "amorphous Ag₅Te₇₀Se₂₅", "family": "infrared chalcogenide glasses", "design": {"base": "Te", "second": "Ag", "second_percent": 5, "third": "Se", "third_percent": 25, "fourth": null, "fourth_percent": 0}, "nominal_atomic_percent": {"Ag": 5.0, "Se": 25.0, "Te": 70.0}, "method": "One cell of this glass, which learned potentials quenched from the melt and DFT then relaxed. One cell's values scatter about the glass's. The melts were cooled under a load, which was chosen to bring six trial glasses near their measured densities. So fast a quench leaves more disorder than a real glass has, and the composition may really crystallise or unmix. VASP then calculated the cells in r²SCAN+rVV10 at one k-point, without spin. A cell counts as relaxed if no force is over 0.15 eV/Å. A learned potential proposes how the ions follow a strain or a field, and directions in which it slides are pinned. That can leave one cell's modulus a fifth too high. The moduli are Voigt's averages, an upper bound. Neighbours are counted within 0.4 Å of the sum of their covalent radii but not across four-membered rings, and their means are over the atoms. The mean bond length averages each kind of bond's median. The formation energy is from the elements' crystals and molecules, whose runs had their own cutoff and k-meshes, with no correction. The electrons' responses are plain r²SCAN's. The spectrum is of independent electrons on a finer mesh, with the empty bands raised by HSE06's shift. Tauc's line is fitted where α is 100,000 to 400,000 per cm. The index is at 1550 nm, from that spectrum alone. The index leaves out the defects' absorption, below the Tauc gap or under 0.25 eV in r²SCAN. A nearly gapless cell's index can be a fifth from the others'.", "check_against_measurements": {"summary": "Against measurements on chalcogenide films and glasses, this method's mean error, and its root-mean-square error in a change, were: density 3% low and 4% (32 cases, and 1 with no value); Young's modulus 14% low and 20% (32 cases); index 7% high and 11% (18 cases); dielectric constant κ 4% high and 24% (8 cases, and 2 with no value); Tauc gap 22% low and 29% (27 cases). Over amorphous materials of all sorts, they were 1% high and 2% for 50 bond lengths, and 1% high and 13% for 53 coordination numbers. Between like materials the Tauc gap did no better than predicting no change. There were too few cases to judge dielectric constant κ. No formation energy or thermal conductivity was compared.", "properties": {"density": {"bar": "met", "least_change_taken_as_resolved": "10%"}, "Young's modulus": {"bar": "missed, with an error in a change of 20%, against a bar of 13% and 44% for predicting no change", "least_change_taken_as_resolved": "22%"}, "refractive index": {"bar": "missed, with an error in a change of 11%, against a bar of 3.5% and 22% for predicting no change", "least_change_taken_as_resolved": "13%"}, "mean bond length": {"bar": "missed, with an error in a change of 2.7% among films, against a bar of 2% and 22% for predicting no change", "least_change_taken_as_resolved": "4%"}, "mean coordination number": {"bar": "missed, with an error in a change of 13% (15% among films), against a bar of 10% and 69% for predicting no change", "least_change_taken_as_resolved": "17%"}}, "failed": {"Tauc gap, between like materials": "an error in a change of 29%, against a bar of 9% and 24% for predicting no change"}}, "atoms_in_the_cell": {"Ag": 4, "Se": 25, "Te": 69}, "density_g_per_cm3": 5.63, "youngs_modulus_gpa": 19.319, "mean_coordination": 2.429, "mean_bond_length_angstrom": 2.745, "formation_energy_ev_per_atom": 0.102, "bulk_modulus_gpa": 16.433, "shear_modulus_gpa": 7.407, "failures": [], "structure_from_the_learned_potential": {"cubic_cell_side_angstrom": 14.588, "positions_angstrom": {"Ag": [[13.399, 13.834, 0.946], [6.839, 3.827, 1.022], [0.732, 5.85, 7.648], [5.78, 10.72, 2.342]], "Se": [[3.638, 11.468, 7.725], [2.466, 12.181, 1.879], [13.944, 9.941, 12.91], [2.883, 1.22, 2.985], [11.43, 4.972, 12.681], [4.994, 4.871, 2.771], [8.907, 5.62, 1.49], [5.545, 9.823, 14.343], [2.191, 0.661, 14.359], [11.966, 11.512, 10.149], [4.165, 6.165, 13.6], [10.909, 7.834, 14.285], [5.218, 2.195, 6.026], [9.389, 10.218, 6.123], [11.478, 13.612, 12.444], [8.545, 8.143, 11.284], [9.681, 10.819, 9.924], [7.615, 4.933, 13.14], [1.003, 7.322, 11.098], [10.443, 5.05, 5.409], [11.063, 8.422, 3.624], [13.122, 9.641, 3.948], [4.894, 8.976, 10.311], [0.948, 10.136, 9.441], [4.167, 3.286, 12.409]], "Te": [[5.717, 7.358, 2.813], [8.102, 2.028, 2.853], [12.544, 11.968, 7.664], [7.289, 0.874, 12.665], [0.954, 4.393, 3.44], [3.057, 4.866, 0.966], [12.411, 6.482, 4.699], [8.278, 13.774, 5.189], [0.354, 4.343, 14.078], [3.35, 8.631, 13.992], [6.565, 6.571, 11.304], [0.199, 1.561, 1.172], [12.364, 14.149, 4.812], [8.98, 12.21, 7.736], [2.45, 11.472, 12.026], [8.51, 11.117, 13.956], [11.889, 11.588, 0.784], [10.477, 3.308, 2.15], [8.527, 14.283, 0.376], [1.338, 3.263, 6.504], [8.333, 8.302, 14.224], [13.37, 5.4, 1.958], [13.786, 0.492, 9.005], [8.228, 1.708, 8.538], [13.077, 3.084, 12.19], [9.886, 7.598, 8.988], [1.083, 0.749, 12.05], [10.106, 1.131, 6.501], [6.56, 10.651, 8.942], [2.322, 7.935, 2.152], [4.033, 5.048, 9.279], [10.311, 12.527, 3.112], [1.939, 6.571, 4.847], [12.659, 4.968, 8.805], [5.205, 1.92, 14.308], [1.689, 1.826, 8.866], [3.654, 7.742, 8.439], [9.402, 3.25, 12.532], [3.812, 13.825, 11.069], [12.34, 9.243, 7.06], [9.195, 4.921, 8.899], [1.297, 4.905, 10.281], [6.373, 12.617, 10.91], [0.087, 7.093, 13.524], [5.938, 0.315, 7.662], [11.168, 0.773, 14.342], [3.208, 10.307, 3.455], [4.187, 12.855, 5.601], [9.846, 14.543, 10.623], [11.686, 9.009, 12.119], [0.263, 12.7, 3.18], [0.473, 8.634, 7.308], [5.337, 0.299, 3.333], [1.126, 12.173, 7.922], [8.578, 10.445, 2.073], [5.542, 13.3, 1.072], [7.181, 3.732, 5.18], [6.486, 11.387, 5.062], [13.872, 9.754, 1.496], [12.971, 3.693, 6.341], [12.697, 1.978, 3.524], [14.55, 12.689, 12.441], [5.064, 2.069, 10.256], [4.958, 7.81, 5.529], [6.73, 5.428, 7.68], [7.777, 8.123, 6.892], [8.501, 6.43, 3.882], [11.546, 2.19, 9.747], [1.287, 0.262, 4.735]]}}, "structure_relaxed_by_dft": {"cubic_cell_side_angstrom": 14.897, "positions_angstrom": {"Ag": [[13.604, 14.194, 1.255], [6.732, 3.34, 0.639], [14.554, 5.725, 8.767], [5.982, 10.836, 2.399]], "Se": [[3.627, 11.501, 7.768], [2.674, 12.513, 1.872], [13.988, 10.295, 13.205], [3.162, 1.478, 3.184], [11.578, 4.514, 11.757], [5.385, 5.132, 2.285], [9.52, 6.033, 1.752], [5.559, 10.404, 14.701], [1.806, 0.97, 0.132], [11.896, 12.034, 10.352], [4.161, 6.669, 13.641], [11.056, 7.912, 14.046], [5.46, 2.24, 6.244], [9.463, 10.31, 6.349], [11.755, 14.111, 12.806], [7.779, 8.037, 11.751], [9.516, 11.181, 10.201], [8.18, 4.965, 13.987], [0.172, 7.401, 11.38], [10.709, 5.147, 5.455], [11.617, 8.543, 3.881], [13.529, 9.905, 4.236], [4.434, 9.408, 10.674], [0.782, 10.263, 9.587], [4.347, 3.439, 12.722]], "Te": [[6.097, 7.586, 2.977], [8.218, 2.359, 2.744], [12.615, 12.168, 7.909], [7.239, 0.807, 12.852], [0.992, 4.459, 3.24], [3.336, 5.296, 0.722], [12.894, 6.478, 4.919], [8.538, 14.048, 5.158], [0.112, 4.752, 14.426], [3.437, 9.17, 14.279], [6.949, 5.597, 11.917], [14.536, 1.888, 1.563], [12.797, 14.097, 4.77], [8.787, 12.206, 7.95], [2.284, 11.76, 11.843], [8.757, 11.916, 14.435], [12.279, 11.782, 0.961], [10.526, 3.712, 1.94], [8.706, 14.514, 0.711], [1.908, 4.621, 6.889], [8.586, 8.605, 14.126], [13.676, 5.597, 1.961], [0.721, 0.558, 8.693], [8.602, 1.709, 8.528], [13.639, 3.101, 12.332], [10.223, 7.458, 9.122], [1.253, 0.89, 12.552], [10.44, 0.702, 6.601], [6.397, 10.646, 9.319], [2.483, 8.233, 2.105], [3.886, 5.582, 9.77], [10.79, 12.485, 3.323], [1.528, 6.886, 4.66], [12.593, 3.823, 8.213], [4.947, 1.429, 14.525], [2.505, 2.653, 8.98], [3.55, 8.103, 8.675], [9.635, 2.809, 12.484], [3.884, 13.96, 11.032], [12.347, 9.433, 7.375], [9.024, 5.055, 9.503], [1.29, 5.13, 10.948], [6.362, 12.723, 11.173], [14.746, 7.636, 13.957], [6.329, 0.345, 7.846], [11.495, 0.636, 0.006], [3.363, 10.616, 3.415], [4.307, 13.075, 5.77], [10.123, 0.381, 11.039], [11.823, 9.476, 12.11], [0.438, 13.13, 3.183], [14.891, 8.328, 7.842], [5.519, 0.431, 3.632], [1.011, 11.992, 7.753], [8.756, 10.555, 1.957], [5.751, 13.827, 1.261], [7.358, 3.827, 5.385], [6.611, 11.723, 5.046], [14.321, 10.027, 1.809], [14.28, 3.537, 5.9], [12.313, 1.783, 3.681], [14.864, 13.317, 12.481], [5.525, 2.092, 10.834], [5.28, 7.903, 5.604], [6.753, 5.501, 7.824], [7.98, 8.105, 7.148], [8.894, 6.563, 4.275], [13.124, 1.437, 9.658], [1.517, 0.359, 4.754]]}}, "run_times": ["melt and quench on the learned potential PET-MAD-S 1.6 (with VASP's single points, to correct its pressure), 6 runs (98 to 102 atoms): 4,357 to 7,847 s each on 4 vCPUs (AMD EPYC).", "r²SCAN+rVV10 relaxation in VASP, 6 runs (98 to 102 atoms): 1,472 to 2,664 s each on 16 vCPUs (AMD EPYC, Intel Xeon).", "r²SCAN response to a field in VASP (98 atoms): 9,855 s on 16 vCPUs (AMD EPYC).", "a step, with no result: 353 s on 16 vCPUs (AMD EPYC).", "r²SCAN+rVV10 elastic constants in VASP, with no result: 295 s on 16 vCPUs (Intel Xeon).", "HSE06 levels in VASP, 4 runs (98 to 102 atoms): 313 to 437 s each on 16 vCPUs (AMD EPYC).", "r²SCAN optical spectrum in VASP, 4 runs (98 to 102 atoms): 521 to 1,425 s each on 16 vCPUs (AMD EPYC).", "r²SCAN response to a field in VASP, with no result, 3 runs: 130 to 150 s each on 16 vCPUs (AMD EPYC).", "r²SCAN+rVV10 elastic constants in VASP, 5 runs (98 to 102 atoms): 1,248 to 1,903 s each on 16 vCPUs (AMD EPYC)."]}